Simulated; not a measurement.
{"material": "amorphous Zn₆₇Ga₁₇Hf₁₆ oxide", "family": "amorphous oxide semiconductors", "design": {"base": "Zn", "second": "Ga", "second_percent": 17, "third": "Hf", "third_percent": 16, "fourth": null, "fourth_percent": 0}, "nominal_atomic_percent": {"Ga": 7.57, "Hf": 7.13, "O": 55.46, "Zn": 29.84}, "method": "One cell of this glass, which learned potentials quenched from the melt and DFT then relaxed. One cell's values scatter about the glass's. Springs kept the hot anions from pairing. So fast a quench leaves more disorder than a real glass has, and the composition may really crystallise or unmix. VASP then calculated the cells in r²SCAN+rVV10 at one k-point, without spin. A cell counts as relaxed if no force is over 0.15 eV/Å. A learned potential proposes how the ions follow a strain or a field, and directions in which it slides are pinned. That can leave one cell's modulus a fifth too high. The moduli are Voigt's averages, an upper bound. Neighbours are counted within 1.32 times the cation's usual distance to its three nearest anions, and their means are over the cations. The mean bond length averages each kind of bond's median. The formation energy is from the elements' crystals and molecules, whose runs had their own cutoff and k-meshes, with no correction. The electrons' responses are plain r²SCAN's. ε∞ is from our DFT code, by perturbation theory on a 3×3×3 mesh, with the cells as VASP had relaxed them. The ions' part of κ is VASP's, with Born charges from a finite field at one k-point. The spectrum is VASP's, of independent electrons on a 3×3×3 mesh, with the empty bands raised by HSE06's shift. Tauc's line is fitted where α is 30,000 to 200,000 per cm, and no gap is given where it ends well below the cells' lowest transitions. The index is at 633 nm, from our DFT code's ε∞, with that spectrum's dispersion.", "check_against_measurements": {"summary": "Against measurements on dense films and bulk glasses of oxides and oxynitrides, this method's mean error, and its root-mean-square error in a change, were: density 1% low and 5% (45 cases); Young's modulus 18% low and 21% (29 cases); index 1% high and 3% (34 cases); dielectric constant κ 3% low and 37% (76 cases); Tauc gap 13% low and 23% (31 cases, and 1 with no value). Over amorphous materials of all sorts, they were 1% high and 2% for 50 bond lengths, and 1% high and 13% for 53 coordination numbers. No formation energy or thermal conductivity was compared. Those cases had ε∞ from VASP's finite field at one k-point, so the index and κ with our DFT code's ε∞ haven't been compared with measurements.", "properties": {"density": {"bar": "met", "least_change_taken_as_resolved": "12%"}, "Young's modulus": {"bar": "missed, with an error in a change of 21% (23% among films), against a bar of 11% and 64% for predicting no change", "least_change_taken_as_resolved": "26%"}, "refractive index": {"bar": "missed, with an error in a change of 4.1% among films, against a bar of 3.5% and 19% for predicting no change", "least_change_taken_as_resolved": "7%"}, "dielectric constant κ": {"bar": "missed, with an error in a change of 37% (45% among films), against a bar of 15% and 90% for predicting no change", "least_change_taken_as_resolved": "57%"}, "mean bond length": {"bar": "missed, with an error in a change of 2.7% among films, against a bar of 2% and 22% for predicting no change", "least_change_taken_as_resolved": "4%"}, "mean coordination number": {"bar": "missed, with an error in a change of 13% (15% among films), against a bar of 10% and 69% for predicting no change", "least_change_taken_as_resolved": "17%"}}}, "atoms_in_the_cell": {"Ga": 8, "Hf": 7, "O": 56, "Zn": 30}, "density_g_per_cm3": 6.378, "youngs_modulus_gpa": 111.514, "mean_coordination": 4.556, "mean_bond_length_angstrom": 1.988, "formation_energy_ev_per_atom": -2.096, "static_dielectric_constant": 14.75, "refractive_index": 2.045, "bulk_modulus_gpa": 117.913, "shear_modulus_gpa": 41.536, "electronic_dielectric_constant": 4.036, "hse06_gap_between_levels_at_gamma_ev": 3.249, "failures": [], "structure_from_the_learned_potential": {"cubic_cell_side_angstrom": 10.687, "positions_angstrom": {"Ga": [[8.052, 2.094, 7.353], [1.264, 1.676, 3.027], [8.472, 10.051, 9.761], [2.806, 4.902, 10.512], [3.016, 3.039, 5.221], [2.521, 1.954, 9.304], [2.965, 4.696, 2.794], [4.962, 9.344, 7.028]], "Hf": [[2.568, 7.669, 4.844], [4.688, 10.102, 10.085], [10.2, 8.246, 6.898], [9.828, 0.034, 4.829], [5.225, 6.006, 5.883], [2.377, 9.442, 1.976], [8.595, 5.003, 9.238]], "O": [[3.436, 1.418, 5.881], [9.758, 6.197, 10.339], [0.977, 1.812, 8.329], [0.905, 8.368, 8.458], [6.342, 9.234, 3.128], [4.147, 8.976, 1.208], [8.077, 1.227, 8.983], [1.626, 3.816, 6.233], [2.034, 5.84, 9.135], [8.89, 8.979, 5.33], [3.729, 3.081, 8.332], [4.359, 8.334, 8.878], [0.539, 9.78, 6.014], [6.641, 9.708, 10.249], [4.423, 7.085, 4.168], [4.463, 4.198, 5.13], [5.353, 1.599, 3.366], [8.305, 1.267, 3.983], [2.039, 5.696, 3.986], [1.115, 8.61, 0.581], [2.3, 3.11, 0.06], [9.637, 4.585, 4.604], [9.768, 3.589, 10.148], [1.445, 8.022, 3.119], [9.491, 6.801, 2.475], [7.394, 3.779, 2.741], [3.227, 8.978, 6.433], [7.222, 6.604, 9.625], [0.768, 7.059, 5.841], [10.521, 2.519, 2.176], [0.815, 1.36, 4.764], [2.425, 0.784, 1.929], [8.692, 3.819, 7.57], [3.085, 9.639, 3.938], [5.049, 1.32, 0.218], [9.412, 1.325, 6.406], [6.132, 7.88, 6.6], [10.537, 10.39, 2.862], [6.701, 6.473, 1.823], [10.173, 0.202, 10.265], [9.045, 6.453, 7.409], [7.879, 0.922, 1.085], [2.508, 3.012, 3.434], [6.456, 2.388, 6.534], [3.28, 6.373, 6.551], [2.739, 0.178, 9.795], [6.938, 3.862, 10.114], [8.82, 9.084, 8.244], [4.552, 4.078, 2.131], [5.059, 0.09, 8.186], [5.809, 10.267, 5.564], [1.761, 5.234, 1.386], [4.562, 5.317, 10.387], [8.77, 8.951, 0.725], [6.982, 5.646, 4.906], [5.645, 5.387, 7.71]], "Zn": [[5.753, 3.786, 3.787], [7.03, 8.812, 4.966], [7.533, 7.65, 7.991], [10.209, 8.622, 1.997], [2.693, 7.708, 7.974], [9.772, 0.78, 1.405], [8.445, 5.099, 6.093], [8.241, 7.085, 0.653], [0.601, 5.217, 5.31], [5.325, 7.663, 2.511], [7.039, 1.838, 2.449], [4.781, 1.711, 7.227], [6.646, 1.242, 5.033], [0.658, 7.106, 9.994], [2.275, 10.6, 5.676], [1.052, 9.919, 9.677], [10.028, 1.901, 9.338], [4.031, 2.046, 1.725], [9.153, 3.073, 3.571], [0.44, 2.261, 6.561], [5.341, 3.986, 8.977], [5.313, 6.736, 9.264], [0.451, 3.728, 0.732], [6.062, 4.834, 1.006], [7.155, 9.753, 1.503], [4.822, 10.411, 3.841], [0.599, 6.289, 2.668], [6.846, 1.883, 10.363], [8.039, 5.77, 3.254], [2.647, 4.788, 7.586]]}}, "structure_relaxed_by_dft": {"cubic_cell_side_angstrom": 10.669, "positions_angstrom": {"Ga": [[8.04, 2.085, 7.326], [1.263, 1.669, 3.017], [8.457, 10.028, 9.748], [2.801, 4.908, 10.503], [3.011, 3.031, 5.214], [2.527, 1.951, 9.3], [2.967, 4.701, 2.796], [4.958, 9.33, 7.031]], "Hf": [[2.545, 7.667, 4.847], [4.678, 10.079, 10.086], [10.177, 8.227, 6.882], [9.816, 0.026, 4.8], [5.207, 6.003, 5.872], [2.352, 9.431, 1.974], [8.582, 4.992, 9.211]], "O": [[3.443, 1.405, 5.862], [9.739, 6.178, 10.325], [0.984, 1.796, 8.321], [0.897, 8.359, 8.434], [6.322, 9.231, 3.127], [4.128, 8.94, 1.204], [8.055, 1.209, 8.954], [1.623, 3.799, 6.239], [2.034, 5.841, 9.114], [8.878, 8.955, 5.305], [3.734, 3.077, 8.322], [4.356, 8.329, 8.863], [0.546, 9.745, 5.982], [6.627, 9.674, 10.237], [4.404, 7.078, 4.166], [4.455, 4.194, 5.129], [5.346, 1.607, 3.371], [8.299, 1.26, 3.966], [2.037, 5.692, 3.997], [1.117, 8.6, 0.572], [2.301, 3.11, 0.074], [9.624, 4.584, 4.575], [9.751, 3.585, 10.126], [1.411, 8.011, 3.117], [9.462, 6.791, 2.476], [7.385, 3.766, 2.705], [3.224, 8.963, 6.423], [7.215, 6.588, 9.608], [0.762, 7.037, 5.833], [10.503, 2.522, 2.164], [0.81, 1.36, 4.762], [2.436, 0.785, 1.917], [8.709, 3.801, 7.547], [3.062, 9.62, 3.93], [5.046, 1.319, 0.223], [9.395, 1.285, 6.393], [6.128, 7.862, 6.573], [10.564, 10.391, 2.844], [6.679, 6.473, 1.827], [10.158, 0.202, 10.239], [9.043, 6.428, 7.392], [7.871, 0.911, 1.069], [2.501, 3.012, 3.423], [6.444, 2.412, 6.51], [3.272, 6.366, 6.537], [2.746, 0.169, 9.789], [6.935, 3.853, 10.089], [8.801, 9.061, 8.223], [4.561, 4.073, 2.139], [5.073, 0.099, 8.194], [5.796, 10.263, 5.563], [1.749, 5.243, 1.39], [4.561, 5.317, 10.392], [8.761, 8.936, 0.736], [6.951, 5.586, 4.885], [5.629, 5.389, 7.706]], "Zn": [[5.765, 3.795, 3.797], [7.013, 8.807, 4.953], [7.515, 7.627, 7.972], [10.196, 8.602, 2.007], [2.687, 7.689, 7.974], [9.763, 0.791, 1.389], [8.432, 5.079, 6.07], [8.225, 7.069, 0.655], [0.601, 5.193, 5.321], [5.285, 7.664, 2.488], [7.016, 1.823, 2.426], [4.782, 1.706, 7.215], [6.639, 1.246, 5.017], [0.643, 7.108, 9.981], [2.269, 10.586, 5.682], [1.05, 9.911, 9.643], [10.0, 1.898, 9.312], [4.02, 2.064, 1.72], [9.138, 3.072, 3.549], [0.439, 2.242, 6.557], [5.332, 3.989, 8.972], [5.304, 6.73, 9.268], [0.443, 3.749, 0.734], [6.076, 4.813, 1.017], [7.142, 9.725, 1.506], [4.794, 10.406, 3.849], [0.58, 6.264, 2.696], [6.837, 1.878, 10.328], [8.013, 5.777, 3.249], [2.65, 4.781, 7.574]]}}, "run_times": ["r²SCAN response to a field in our DFT code, 4 runs (99 to 101 atoms): 29 to 33 s each on one H100."]}